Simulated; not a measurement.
{"formula": "CaLa2HfO6", "space_group": "R3", "property": "second-order optical susceptibility", "method": {"name": "r²SCAN perturbation theory to third order, for the electrons at low frequency with the ions held", "program": "The DFT code, with our own scripts for the figures over directions", "known_error": "In our tests on 17 crystals with gaps over 1.5 eV in r²SCAN, a main entry was typically 15% from the one measured with infrared light and at worst 3 times it, in NaNO₂, and small entries were far rougher."}, "notes": ["The response has local fields but no excitons, and keeps r²SCAN's own gap, which is about 5.2 eV on its k-mesh, though a mesh can miss the band edges.", "d is half of χ⁽²⁾, in Voigt's notation with x along a and z along c. Symmetry, and Kleinman's at low frequency, gives the entries that aren't listed, and all change sign in the inverted crystal.", "A powder's d is Kurtz and Perry's root mean square over orientations, which ignores phase matching. The largest d is a size, without its sign.", "The values leave out spin–orbit coupling.", "The remaining notes are on the crystal's structure and ground state.", "The gap in r²SCAN is typically 20 to 30% too narrow, by our tests."], "values": {"powder_d_pm_per_V": 1.33, "largest_d_with_pump_and_harmonic_polarised_alike_pm_per_V": 1.98, "light_polarised_for_that_d": "at θ = 64° from z and φ = −15° from x", "d_pm_per_V": {"d31": 1.19, "d22": 0.75, "d11": 0.72, "d33": -0.59}, "refractive_indices_for_light_polarised": {"across c": 2.06, "along c": 1.996}, "miller_ratio_pm_per_V": 0.042}, "structure": {"cell": {"a": 5.916, "c": 14.684}, "sites": [["Ca", "3a", 0, 0, 0], ["La", "3a", 0, 0, 0.2313], ["La", "3a", 0, 0, 0.73], ["Hf", "3a", 0, 0, 0.5034], ["O", "9b", 0.0325, 0.7429, 0.597], ["O", "9b", 0.0631, 0.3349, 0.1027]], "relaxed_in": "r²SCAN", "starting_structure": "a calculated one from the Alexandria database"}, "ground_state": {"method": "r²SCAN", "program": "dft", "energy_above_hull_meV_per_atom": 27, "magnetic_order": "none"}, "notes_on_the_results": {"notes": ["Miller's ratio is the powder's d over the cube of the mean linear susceptibility. The run bounds its own numerical error at 0.01 pm/V in an entry of d.", "The remaining notes are on the crystal's structure and ground state.", "The crystal lies 27 meV per atom above another structure of this formula, one from OQMD in space group P2_1/c."]}, "run_times": {"this_property": ["r²SCAN DFPT Raman tensors and χ⁽²⁾ with their ground state (10 atoms, 3×3×3 k-mesh, 5×5×5 k-mesh for the density and further k-points of its own for the field's response): 55 s on 16 vCPUs (Intel Xeon)."]}}